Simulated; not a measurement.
{"formula": "ScTaO4", "space_group": "P2/c", "property": "elastic stiffness", "method": {"name": "r²SCAN, from the stresses under strains of about 1% with the atoms relaxed, at 0 K", "program": "dft", "known_error": "In our tests of r²SCAN on semiconductors and insulators without moments, the bulk modulus was typically 6% from the measured one (167 crystals), and the shear modulus 4%, mostly too high (57)."}, "notes": ["The constants are the independent ones, in Voigt's notation, with x along a and y in the plane of a and b.", "The first three moduli are a polycrystal's, as Hill's means of Reuss's and Voigt's bounds, and they give the sound speeds and the Debye temperature. The hydrostatic bulk modulus is a single crystal's, in the limit of zero pressure. The minimum conductivity is Cahill's estimate of what vibrations alone would carry in the same solid fully disordered, at high temperature, and isn't the crystal's.", "An elastically stable crystal can still have unstable vibrations.", "The values leave out spin–orbit coupling.", "The remaining notes are on the crystal's structure and ground state.", "In a wide-gap oxide of Ti, V, Nb, Ta, Mo or W, the gap in r²SCAN is typically 0 to 15% below the measured edge of absorption, by our tests."], "caution": "The crystal's structure or ground state is in some doubt; see the notes after the results.", "values": {"bulk_modulus_GPa": 190, "shear_modulus_GPa": 79.4, "young_modulus_GPa": 209, "poisson_ratio": 0.32, "elastically_stable": true, "elastic_constants_GPa": {"C11": 293, "C12": 157, "C13": 158, "C22": 265, "C23": 105, "C33": 326, "C44": 76.2, "C55": 103, "C66": 80.2, "C15": 4.2, "C25": -19.8, "C35": 21.2, "C46": -19.1}, "density_g_per_cm3": 6.89, "hydrostatic_bulk_modulus_GPa": 189, "bulk_modulus_bounds_GPa": [189, 192], "shear_modulus_bounds_GPa": [75.9, 82.8], "universal_anisotropy_index": 0.47, "bulk_over_shear_modulus": 2.39, "young_moduli_along_x_y_z_GPa": [168, 174, 234], "linear_compressibilities_along_x_y_z_per_TPa": [1.22, 2.38, 1.7], "longitudinal_sound_speed_km_per_s": 6.55, "transverse_sound_speed_km_per_s": 3.39, "mean_sound_speed_km_per_s": 3.8, "debye_temperature_K": 499, "minimum_lattice_thermal_conductivity_W_per_m_K": 1.4}, "structure": {"cell": {"a": 4.807, "b": 5.69, "c": 5.11, "beta": 91.42}, "sites": [["Sc", "2e", 0, 0.1771, 0.25], ["Ta", "2f", 0.5, 0.6778, 0.25], ["O", "4g", 0.2358, 0.1159, 0.5944], ["O", "4g", 0.2824, 0.3932, 0.0646]], "relaxed_in": "r²SCAN", "starting_structure": "a calculated one from the Materials Project"}, "ground_state": {"method": "r²SCAN", "program": "dft", "energy_above_hull_meV_per_atom": 0, "magnetic_order": "none"}, "notes_on_the_results": {"notes": ["The remaining notes are on the crystal's structure and ground state.", "Learned potentials relaxed some other structures of this formula and put them higher, and DFT didn't calculate them, so one may still be lower."]}, "run_times": {"this_property": ["r²SCAN relaxation in a fixed cell for the elastic constants, 9 runs (12 atoms, 150 k-points): from 7 s (1 step) to 74 s (7 steps) on 16 vCPUs, summing to 4.4 min."]}}